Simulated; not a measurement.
{"formula": "Sr2TiO(PO4)2", "space_group": "Cc", "property": "band gap under pressure", "method": {"name": "r²SCAN, from cells of slightly less and more volume with the shape and atoms relaxed, at 0 K", "program": "dft", "known_error": "In our tests of r²SCAN on nine mostly stiff crystals without moments, the gap's dE/d ln V was on average 1.0 eV from the measured one and its dE/dP 7 meV per GPa, though a soft crystal's error per GPa can be many times that."}, "notes": ["The remaining notes are on the crystal's structure and ground state.", "In a wide-gap oxide of Ti, V, Nb, Ta, Mo or W, the gap in r²SCAN is typically 0 to 15% below the measured edge of absorption, by our tests."], "caution": "Some of these results are doubtful; see the notes after them.", "values": {"gap_slope_with_pressure_meV_per_GPa": null, "gap_slope_with_log_volume_eV": null, "least_direct_gap_slope_with_log_volume_eV": null, "hydrostatic_bulk_modulus_GPa": 104}, "structure": {"cell": {"a": 7.376, "b": 15.866, "c": 6.767, "beta": 120.54}, "sites": [["Sr", "4a", -0.0018, 0.0444, -0.0021], ["Sr", "4a", 0, 0.3758, 0.5], ["Ti", "4a", 0.2342, 0.2474, 0.2357], ["P", "4a", -0.0007, 0.1626, 0.5003], ["P", "4a", -0.0006, 0.4236, 0.0001], ["O", "4a", 0.0017, 0.2075, 0.0037], ["O", "4a", 0.11, 0.1068, 0.7135], ["O", "4a", 0.1219, 0.3643, 0.214], ["O", "4a", 0.1563, 0.2224, 0.4769], ["O", "4a", 0.1628, 0.4769, 0.9858], ["O", "4a", 0.3371, 0.0233, 0.5168], ["O", "4a", 0.3433, 0.2771, 0.0221], ["O", "4a", 0.3774, 0.1349, 0.2853], ["O", "4a", 0.3889, 0.3935, 0.7876]], "relaxed_in": "r²SCAN", "starting_structure": "a calculated one from the Materials Project"}, "ground_state": {"method": "r²SCAN", "program": "dft", "energy_above_hull_meV_per_atom": 0, "band_gap_eV": 3.28, "magnetic_order": "none"}, "notes_on_the_results": {"notes": ["With 2% less and more volume (steps of 0.02 in ln V), and the shape and atoms relaxed, the pressure changes by +2.20 and −1.98 GPa, which is a bulk modulus of 104 GPa. Each 1% of volume changes a by 0.25%, b by 0.24% and c by 0.44%, and the angles too.", "The r²SCAN gap changes by −16 meV when squeezed and by +2 meV when stretched. Those make no single slope. The squeezed side alone gives a dE/d ln V of 0.78 eV and the stretched side 0.08, and neither counts as a result.", "The least direct gap changes by −16 meV when squeezed and by +2 meV when stretched. Those make no single slope. The squeezed side alone gives a dE/d ln V of 0.78 eV and the stretched side 0.08, and neither counts as a result."]}, "run_times": {"this_property": ["r²SCAN relaxation in a fixed cell, 7 runs (28 atoms, 120 k-points): from 30 s (1 step) to 78 s (6 steps) on 16 vCPUs (AMD EPYC), summing to 6.0 min.", "r²SCAN single point with band energies, 3 runs (28 atoms, 36 k-points): from 20 s (bands at 58 k-points) to 21 s (bands at 48 k-points) on 16 vCPUs (AMD EPYC), summing to 61 s.", "Together these used 1.9 vCPU-hours."]}}